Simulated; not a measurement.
{"formula": "BiPO4", "space_group": "P2_1/c", "property": "point defect", "of": {"defect": "interstitial O"}, "method": {"name": "r²SCAN supercell at one k-point, searched from several starting structures in PBEsol, relaxed in VASP, given its energies by single points in our DFT code, corrected for its size, and set against HSE06's band edges", "program": "VASP 6.6.1 for the supercells' structures, with our DFT code for their energies, our DFT code for the band edges and the permittivity, and pydefect 0.10.1 for the correction", "known_error": "This sort of defect wasn't checked systematically, but donors' levels deeper than 0.1 eV were 0.4 eV from measured ones on average, and anion vacancies' 0.6 eV; formation energies were 0.5 eV off for Schottky and Frenkel pairs, nearly all in halides, and a like calculation of neutral oxygen vacancies was 0.8 eV off. All those tests but the oxygen vacancies' had VASP's energies for the supercells, and not our DFT code's. The cells weren't relaxed again in our DFT code, which would usually change the energies only slightly. A capture's relaxation and emission peak are more sensitive to that."}, "notes": ["Charges from +2 to −2 were calculated, in a supercell of 72 atoms whose images lie 9.5 Å apart. There, at one mean-value k-point, away from Γ, VASP relaxed 16 defect structures with PBEsol, and then, with r²SCAN, the best at each charge that the defect held. A relaxation stops, often at its first step in the second functional, once it is predicted to gain under 4 meV more in the first or 8 meV in the second, and that gain is counted. One that runs out of steps may have up to 50 meV left. The size correction (after Kumagai and Oba) uses a static permittivity of 21 to 72 by axis.", "The remaining notes are on the crystal's structure and ground state.", "With spin–orbit coupling a gap in r²SCAN is usually too narrow, so it needn't be nearer the real one than the gap without."], "caution": "Some of these results are doubtful; see the notes after them.", "structure": {"cell": {"a": 6.486, "b": 6.966, "c": 8.172, "beta": 126.43}, "sites": [["Bi", "4e", 0.1979, 0.1429, 0.2858], ["P", "4e", 0.315, 0.6623, 0.2018], ["O", "4e", 0.1418, 0.6577, 0.6233], ["O", "4e", 0.1814, 0.5067, 0.2393], ["O", "4e", 0.3542, 0.6014, 0.0376], ["O", "4e", 0.4072, 0.2042, 0.1155]], "relaxed_in": "r²SCAN", "starting_structure": "a calculated one from the Materials Project"}, "values": {"host_band_gap_eV": 5.33, "stable_charges": [2, 1, 0, -2], "transition_levels": [{"charges": "+2/+1", "above_valence_band_eV": 1.07, "below_conduction_band_eV": 4.25}, {"charges": "+1/0", "above_valence_band_eV": 1.08, "below_conduction_band_eV": 4.24}, {"charges": "0/-2", "above_valence_band_eV": 2.66, "below_conduction_band_eV": 2.66}], "formation_energy_with_fermi_level_at_valence_band_top_eV": {"+2": 0.92, "+1": 1.99, "0": 3.08, "-1": 6.16, "-2": 8.41}, "formation_energy_with_fermi_level_in_mid_gap_eV": 3.08, "growth_for_these_energies": {"favours_the_defect": "most", "chemical_potentials_from_elements_at_0_K_eV": {"O": -1.1}, "in_equilibrium_with": ["O₂ gas at 1000 K and 1 bar"]}, "opposite_growth": {"chemical_potentials_from_elements_at_0_K_eV": {"O": -3.07}, "in_equilibrium_with": ["elemental Bi", "solid Bi₂P₄O₁₃ from the Materials Project"], "adds_to_formation_energy_eV": 1.97}, "unpaired_electrons": {"+2": 0, "+1": 1, "0": 0, "-2": 0}}, "ground_state": {"method": "r²SCAN", "program": "our DFT code", "energy_above_hull_meV_per_atom": 0, "magnetic_order": "none"}, "notes_on_the_results": {"notes": ["Aligned by the mean electrostatic potential, HSE06's valence-band top lies 0.70 eV below r²SCAN's, and its conduction-band bottom 0.23 eV above r²SCAN's, whose gap is 4.40 eV with the supercell's settings. These values leave out spin–orbit coupling, which narrows the ground state's gap by 0.70 eV. Unless it is said below, a deep level stays put while those edges move, so its depth changes by that edge's shift.", "The formation energies and levels are from single points in our DFT code with r²SCAN, at the same k-point, on the structures that VASP relaxed: the perfect cell's and the defect's at charges of +2, +1, 0, −1 and −2. The elements' energies are our DFT code's too, as the chemical potentials are. The structures, the spins, the orbitals that decide which states count and the relaxation that follows a capture are VASP's. So are r²SCAN's own gap and band edges above, and the energy by which the perfect crystal traps a carrier, which therefore compares only roughly with the energies here.", "The level (0/−2) takes more than one electron at once (negative U), and there the charge −1 lies 0.42 eV higher.", "At a charge of −2, it has 1 P at 1.72 Å and 2 Bi at 2.22 to 2.37 Å, and one O atom has moved 1.0 Å away from it. At a charge of 0, it has 1 O at 1.48 Å and 1 P at 1.59 Å. At a charge of +1, with one unpaired electron and 64% of the atoms' spin on two O, it has 1 O at 1.39 Å and 1 P at 1.64 Å. At a charge of +2, it has 2 O at 1.44 to 1.50 Å.", "From its element at 0 K, whatever else that would form, it costs 1.10 eV less.", "No figures are given for its capture of a hole at a charge of −1, since its two charges' structures may be different orientations of the defect.", "O₂ is taken as no richer than at 1000 K and 1 bar, and all else is at 0 K. With the Fermi level less than 1.13 eV below the conduction-band bottom its energy is below zero, so it would form until it had pushed the Fermi level back.", "The charge +1 is stable by only 0.01 eV, which is within this method's error, so it may not be stable at all. Each charge's spin was chosen at a k-point that splits degenerate levels, and in PBEsol unless another came close there, so a higher one may be the true one. Only its likeliest places were calculated, so a lower one may have been missed. Only the nearest neighbours are listed, so longer bonds may be left out. In such a compound of Bi, HSE06's gap may be too wide as well as too narrow, and the levels' depths err with it. The edges' error also passes into the formation energies of charged states, and of those with a shallow or localised carrier.", "The remaining notes are on the crystal's structure and ground state.", "Without spin–orbit coupling, a wide gap in r²SCAN of an oxide of Bi is typically within about 10% of the measured edge of absorption."]}, "run_times": {"this_property": ["Our DFT code, r²SCAN single point, 7 runs: from 11 s (24 atoms, 36 k-points) to 42 s (73 atoms, 1 k-point, spin-polarised, charged cell) on 4 vCPUs, summing to 3.3 min.", "Our DFT code, HSE06 single point with band energies (24 atoms, 3×3×3 k-mesh, bands at 4 k-points): 81 s on 16 vCPUs (Intel Xeon).", "Our DFT code, r²SCAN single point with band energies (24 atoms, 72 k-points, bands at 4 k-points): 9 s on 16 vCPUs (Intel Xeon).", "Our DFT code, r²SCAN DFPT Γ-point phonons, permittivity and Born charges with their ground state (24 atoms, 36 k-points, further k-points of its own for the field's response): 58 s on 16 vCPUs (AMD EPYC).", "pydefect, finite-size charge corrections, 18 runs: 2 to 6 s each on 4 vCPUs, summing to 56 s.", "Its runs, timed or not, include those on the perfect crystal, and any on an element, but not those behind its hull of competing phases."]}}